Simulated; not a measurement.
{"formula": "C16H15N3O3S", "space_group": "P-1", "property": "orbital make-up of the electronic states", "method": {"name": "r²SCAN+rVV10, with Löwdin's projections of the states", "program": "our DFT code", "known_error": "In our tests on 61 crystals, our DFT code and VASP agreed within 0.05 eV on a centre and 1 point on a share nine times in ten, but another choice of orbitals often changes a share by 10 to 60% of itself, and typically moves a centre by 0.1 eV, or by 0.3 for an early metal's d and 0.7 for a metal's p."}, "notes": ["Our DFT code projects the states on free atoms' orbitals, made orthogonal by Löwdin's method, and our own script averages over energy, so counts and shares are approximate.", "A shell's centre is the mean energy of the middle 80% of its filled states, over all its element's atoms, and its marks are the means around their 10% and 90% points. Its count includes its share of the bonds, so a formally empty shell has one too.", "Energies are from the valence-band top, and states are counted down to −12 eV. A shell may have gaps between its marks, so its centre is a mean and needn't be a level. Weight in a distant band can pull a mark far out, and the centre too.", "The shares of the highest filled and the lowest empty state are means over any states that are degenerate with them. Those within 0.3 eV can differ, since a flatter band nearby can outweigh that state.", "The rest of the states lies in shells that aren't named, such as most elements' outer s, or in no orbital, as between the atoms.", "The remaining notes are on the crystal's structure and ground state.", "In a crystal of molecules, the gap in r²SCAN+rVV10 was typically 35 to 45% narrower than by G₀W₀ in our tests."], "caution": "Some of these results are doubtful; see the notes after them.", "values": {"filled_shells": {"C 2p": {"electrons_per_atom": 2.8, "centre_eV": -5.22, "lower_mark_eV": -9.7, "upper_mark_eV": -1.4}, "H 1s": {"electrons_per_atom": 0.7, "centre_eV": -5.97, "lower_mark_eV": -10.0, "upper_mark_eV": -3.1}, "O 2p": {"electrons_per_atom": 4.6, "centre_eV": -4.14, "lower_mark_eV": -7.6, "upper_mark_eV": -2.0}, "N 2p": {"electrons_per_atom": 3.5, "centre_eV": -4.48, "lower_mark_eV": -9.4, "upper_mark_eV": -0.5}, "S 3p": {"electrons_per_atom": 1.5, "centre_eV": -7.77, "lower_mark_eV": -11.1, "upper_mark_eV": -4.7}}, "shares_within_0.3_eV_of_the_valence_band_top_percent": {"C 2p": 52, "N 2p": 26, "O 2p": 13, "H 1s": 3, "the rest": 5}, "shares_within_0.3_eV_of_the_conduction_band_bottom_percent": {"C 2p": 80, "N 2p": 14, "H 1s": 2, "O 2p": 1, "the rest": 3}, "shares_of_the_highest_filled_state_percent": {"C 2p": 70, "N 2p": 14, "O 2p": 13, "H 1s": 2, "the rest": 1}, "shares_of_the_lowest_empty_state_percent": {"C 2p": 81, "N 2p": 12, "H 1s": 2, "O 2p": 1, "the rest": 3}}, "structure": {"cell": {"a": 8.079, "b": 9.411, "c": 10.744, "alpha": 97.52, "beta": 105.81, "gamma": 111.82}, "sites": [["C", "2i", 0.0146, 0.3619, 0.3974], ["C", "2i", 0.0209, 0.6088, 0.1441], ["C", "2i", 0.05, 0.1223, 0.1307], ["C", "2i", 0.048, 0.5706, 0.7125], ["C", "2i", 0.0578, 0.0442, 0.7281], ["C", "2i", 0.0816, 0.5433, 0.246], ["C", "2i", 0.0969, 0.9716, 0.8298], ["C", "2i", 0.1301, 0.9793, 0.3356], ["C", "2i", 0.1762, 0.9069, 0.4431], ["C", "2i", 0.1723, 0.4384, 0.9197], ["C", "2i", 0.2343, 0.1417, 0.1917], ["C", "2i", 0.2239, 0.4107, 0.4667], ["C", "2i", 0.2421, 0.6171, 0.7801], ["C", "2i", 0.2762, 0.0719, 0.2951], ["C", "2i", 0.3032, 0.5515, 0.8813], ["C", "2i", 0.4214, 0.0697, 0.8509], ["H", "2i", 0.0148, 0.1777, 0.0514], ["H", "2i", 0.1255, 0.6983, 0.1171], ["H", "2i", 0.1673, 0.1161, 0.6941], ["H", "2i", 0.2209, 0.3891, 1.0003], ["H", "2i", 0.2502, 0.3974, 0.5684], ["H", "2i", 0.2715, 0.3337, 0.4153], ["H", "2i", 0.326, 0.9477, 0.5027], ["H", "2i", 0.3094, 0.654, 0.5268], ["H", "2i", 0.3458, 0.2141, 0.1595], ["H", "2i", 0.344, 0.7068, 0.7517], ["H", "2i", 0.4202, 0.0875, 0.3446], ["H", "2i", 0.3883, 0.0144, 0.7462], ["H", "2i", 0.4542, 0.5885, 0.9303], ["H", "2i", 0.4424, 0.1929, 0.8609], ["H", "2i", 0.4509, 0.9347, 0.0861], ["O", "2i", 0.2723, 0.9843, 0.8964], ["O", "2i", 0.3942, 0.5131, 0.2583], ["O", "2i", 0.4208, 0.7798, 0.3484], ["N", "2i", 0.045, 0.7966, 0.4664], ["N", "2i", 0.1159, 0.7378, 0.5688], ["N", "2i", 0.3421, 0.5757, 0.4736], ["S", "2i", 0.3289, 0.6107, 0.3274]], "relaxed_in": "r²SCAN+rVV10", "starting_structure": "a measured one from the Crystallography Open Database"}, "ground_state": {"method": "r²SCAN+rVV10", "program": "our DFT code", "energy_above_hull_meV_per_atom": 281, "magnetic_order": "none"}, "notes_on_the_results": {"notes": ["What a shell has below the lowest energy that is counted, as in the 2s bands of N, O and F, is left out, so its count can be short. That limit may run through a band here, so the marks and centres of S 3p may depend on it.", "The remaining notes are on the crystal's structure and ground state.", "Its volume ends 7% smaller than in the measured structure from which it began. The calculation leaves out thermal and zero-point expansion."]}, "run_times": {"this_property": ["Our DFT code, r²SCAN+rVV10 single point with density of states (76 atoms, 36 k-points, 336-point k-mesh for the density of states): 3.3 min on 16 vCPUs (AMD EPYC)."]}}